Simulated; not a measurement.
{"formula": "K2MgH4", "space_group": "I4/mmm", "property": "point defect", "of": {"defect": "Na on K's site"}, "method": {"name": "HSE06 supercell at one k-point, with the atoms held where r²SCAN left them after a search in PBEsol, and corrected for its size", "program": "VASP 6.6.1, with our DFT code for the band gap and the permittivities, and pydefect 0.10.1 for the correction"}, "notes": ["Charges from +2 to −2 were calculated, in a supercell of 63 atoms whose images lie 10.9 Å apart. There, at one mean-value k-point, away from Γ, VASP relaxed 18 defect structures with PBEsol, and then, with r²SCAN, the best at each charge that the defect held. A relaxation stops, often at its first step in the second functional, once it is predicted to gain under 4 meV more in the first or 8 meV in the second, and that gain is counted. One that runs out of steps may have up to 50 meV left. The size correction (after Kumagai and Oba) uses a static permittivity of 6.4 to 7.6 by axis.", "An electron that might trap itself beside it wasn't sought. This Na has no valence electron left to give once the defect's charge is 0, so at +2 the further holes are on the host's atoms. Only the nearest neighbours are listed, so longer bonds may be left out.", "The remaining notes are on the crystal's structure and ground state.", "The gap in r²SCAN is typically 20 to 30% too narrow, by our tests."], "caution": "Some of these results are doubtful; see the notes after them.", "values": {"host_band_gap_eV": 4.51, "stable_charges": [2, 0, -1], "transition_levels": [{"charges": "+2/0", "above_valence_band_eV": 1.2, "below_conduction_band_eV": 3.32}, {"charges": "0/-1", "above_valence_band_eV": 4.47, "below_conduction_band_eV": 0.04}]}, "structure": {"cell": {"a": 4.009, "c": 13.529}, "sites": [["K", "4e", 0, 0, 0.3558], ["Mg", "2a", 0, 0, 0], ["H", "4c", 0, 0.5, 0], ["H", "4e", 0, 0, 0.1479]], "relaxed_in": "r²SCAN", "starting_structure": "a measured one, of the deuterated compound, from the Crystallography Open Database"}, "ground_state": {"method": "r²SCAN", "program": "our DFT code", "energy_above_hull_meV_per_atom": 0, "magnetic_order": "none"}, "notes_on_the_results": {"notes": ["VASP then ran HSE06 on five of the defect's structures and on the perfect cell, with the atoms held. Those are the states that were stable in r²SCAN or might become so, and the hybrid hasn't tested any other charge. The valence-band top is the perfect cell's highest level, moved by r²SCAN's step from its k-point to the true top, and the gap of 4.5 eV is HSE06's by our DFT code.", "As the Fermi level rises through the gap, the defect's charge goes from +2 to 0, then −1. (+2/0) lies 1.20 eV above the valence-band top and 3.32 eV below the conduction-band bottom. It takes more than one electron at once (negative U), and there the charge +1 lies 0.91 eV higher. (0/−1) lies 4.47 eV above the valence-band top and 0.04 eV below the conduction-band bottom.", "Counting from the valence-band top, the study from r²SCAN's energies, in the same gap, has (+2/0) at 1.08 eV; (0/−1) at 4.47 eV.", "At a charge of 0, it has 9 H at 2.65 to 2.94 Å, where K had 9 H at 2.80 to 2.83 Å. At a charge of −1, with one unpaired electron, it has 8 H at 2.58 to 3.01 Å, where K had 9 H at 2.80 to 2.83 Å (of which 1 H is now 3.29 Å away), and lies 0.3 Å off the site. At a charge of +2, it has 7 H at 2.23 to 3.02 Å, where K had 9 H at 2.80 to 2.83 Å (of which 2 H are now 3.02 to 3.06 Å away), and lies 0.5 Å off the site, and 2 H atoms have moved 1.4 Å towards the defect's site, and two H have formed a bond of 0.76 Å.", "The level (0/−1) lies so near the conduction-band bottom that the charge −1 may not be stable. HSE06 often makes so wide a gap too narrow, by a few tenths of an eV or, in the widest, by over 2 eV, so levels may lie further from one edge or both than is given, and one just inside the true gap may be missed."], "on_the_method": {"known_error": "This sort of defect wasn't checked systematically, but donors' levels deeper than 0.1 eV were 0.3 eV from measured ones on average, and anion vacancies' 0.5 eV."}}, "run_times": {"this_property": ["Our DFT code, r²SCAN single point (7 atoms, 100 k-points): 4 s on 4 vCPUs (AMD EPYC).", "Our DFT code, HSE06 single point with band energies (7 atoms, 75 k-points, bands at 5 k-points): 17 s on 16 vCPUs (AMD EPYC).", "Our DFT code, r²SCAN single point with band energies (7 atoms, 147 k-points, bands at 4 k-points): 4 s on 4 vCPUs (AMD EPYC).", "Our DFT code, r²SCAN DFPT Γ-point phonons, permittivity and Born charges with their ground state (7 atoms, 100 k-points, further k-points of its own for the field's response): 17 s on 4 vCPUs (AMD EPYC).", "pydefect, finite-size charge corrections, 31 runs: 2 to 3 s each on 4 vCPUs (AMD EPYC), summing to 76 s.", "Its runs, timed or not, include those on the perfect crystal, and the semilocal search for the defect's structures."]}}